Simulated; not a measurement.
{"formula": "GdNiSi2", "space_group": "Cmcm", "property": "magnetic ground state among collinear orders", "method": {"name": "r²SCAN", "program": "dft", "known_error": "On compounds whose moments are Gd's in our tests, it told rightly whether a magnet has a net moment or is an antiferromagnet in 74 of 88, and gave a net moment to 14 of the 68 antiferromagnets."}, "notes": ["The moments are spins alone, and a site's is that within a sphere whose radius is about 0.4 of its atom's shortest bond.", "r²SCAN can choose the wrong magnetic order in a metal."], "caution": "Some of these results are doubtful; see the notes after them.", "structure": {"cell": {"a": 4.035, "b": 16.329, "c": 3.978}, "sites": [["Gd", "4c", 0, 0.1064, 0.25], ["Ni", "4c", 0, 0.3208, 0.25], ["Si", "4c", 0, 0.4594, 0.25], ["Si", "4c", 0, 0.7502, 0.25]], "relaxed_in": "r²SCAN", "starting_structure": "a calculated one from the Materials Project"}, "values": {"magnetic_order": "antiferromagnetic", "kind_of_order_is_decided_in_this_method": true, "net_moment_μB_per_formula_unit": 0.0, "site_moments_μB": {"Gd": [7.08, -7.08]}, "list_of_orders": [{"order": "the ground state's order (spins opposed in none of the Gd–Gd pairs at 3.98 Å, all at 4.00 Å, none at 4.04 Å and all at 5.48 Å)", "energy_meV_per_magnetic_atom": -8.1}, {"order": "spins opposed in none of the Gd–Gd pairs at 3.98 Å, all at 4.00 Å, none at 4.04 Å and none at 5.48 Å", "energy_meV_per_magnetic_atom": -7.3}, {"order": "spins opposed in none of the Gd–Gd pairs at 3.98 Å, none at 4.00 Å, all at 4.04 Å and half at 5.48 Å", "energy_meV_per_magnetic_atom": -3.4}, {"order": "spins opposed in all of the Gd–Gd pairs at 3.98 Å, half at 4.00 Å, all at 4.04 Å and half at 5.48 Å", "energy_meV_per_magnetic_atom": -1.9}, {"order": "parallel spins", "energy_meV_per_magnetic_atom": 0}]}, "measured": ["The measured magnetic order of its Gd atoms is antiferromagnetic, by magnetic measurements, on a polycrystal, at low temperature (Zhang et al., AIP Advances, 2018).", "A real order can be non-collinear, or repeat over a longer distance than any of the few arrangements that are calculated."], "ground_state": {"method": "r²SCAN", "program": "dft", "energy_above_hull_meV_per_atom": 0}, "notes_on_the_results": {"notes": ["By their coarse meshes of k-points, the list's energies can be several meV off.", "Spins are parallel out to 3.98 Å, and opposed in all of the Gd–Gd pairs at 4.00 Å and in none at 4.04 Å. The spins form alternating (010) layers, 3.5 to 4.7 Å apart.", "This is the lowest state found from eight collinear starts. The list's distances and energies, per Gd, are from rougher runs with fewer k-points, on the structure relaxed from parallel spins. With the full k-points, and relaxed only where that promised a gain, this state lies 7.4 meV per Gd below parallel spins. The list leaves out further states, from −1.3 up."]}}